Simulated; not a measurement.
{"formula": "La3Ge", "space_group": "P4_2/n", "property": "a calculation that gave no result", "of": {"calculation": "a slab", "settings": {"faces": 3, "most_electrons": 2100, "hybrid_electrons": 1200, "states": true, "thickness": 12, "hybrid": false}, "face": "(1 1 0)", "cut": "1 of 2"}, "method": {"name": "a slab, for the crystal as relaxed in r²SCAN", "program": "dft"}, "notes": ["The remaining notes are on the crystal's structure and ground state.", "r²SCAN can give a metal moments that are too large, or that the real one lacks, and can choose the wrong order."], "caution": "The crystal's structure or ground state is in some doubt; see the notes after the results.", "structure": {"origin_choice": 2, "cell": {"a": 12.829, "c": 6.288}, "sites": [["La", "8g", 0.0276, 0.5714, 0.24], ["La", "8g", 0.1106, 0.2206, 0.0225], ["La", "8g", 0.1385, 0.6657, 0.7214], ["Ge", "8g", 0.0466, 0.2072, 0.5308]], "relaxed_in": "r²SCAN", "starting_structure": "a calculated one from the Open Quantum Materials Database"}, "ground_state": {"method": "r²SCAN", "program": "dft", "energy_above_hull_meV_per_atom": 11, "magnetic_order": "ferrimagnetic"}, "notes_on_the_results": {"notes": ["The slab of (1 1 0) gave no values. A run needed more time or memory than it was given.", "The remaining notes are on the crystal's structure and ground state.", "In its magnetic order, a distortion shifts atoms by up to 0.08 Å, which is averaged out in the structure that is given."]}, "run_times": {"this_calculation": ["The learned potential PET-OMat, first guess at the structure, which DFT may not use (32 atoms): 7 s on 4 vCPUs (Intel Xeon).", "The learned potential PET-OMat, screening and relaxations of candidate slabs, 3 runs (at most 96 atoms): from 89 s (1 face) to 4.8 min (12 faces) on 16 vCPUs (AMD EPYC), summing to 8.3 min.", "r²SCAN relaxation in a fixed cell, with its SCF unconverged, 3 runs (64 atoms, 12 k-points, spin-polarised, cell with vacuum): 4.0 to 5.5 h each on 16 vCPUs (AMD EPYC), summing to 15 h.", "r²SCAN relaxation in a fixed cell, out of memory, 2 runs (64 atoms, 12 k-points, spin-polarised, cell with vacuum): 6 s each on 32 vCPUs (AMD EPYC).", "r²SCAN relaxation in a fixed cell, unfinished (64 atoms, 12 k-points, spin-polarised, cell with vacuum): 5.0 h on 16 vCPUs (AMD EPYC).", "r²SCAN relaxation in a fixed cell, 4 runs (spin-polarised, cell with vacuum): from 6.7 min (32 atoms, 18 k-points, 7 steps) to 52 min (64 atoms, 9 k-points, 9 steps) on 16 vCPUs (AMD EPYC), summing to 98 min.", "r²SCAN single point, 6 runs (spin-polarised): from 9.8 min (32 atoms, 45 k-points, cell with vacuum) to 40 min (64 atoms, 25 k-points, cell with vacuum) on 16 vCPUs (AMD EPYC), summing to 2.2 h.", "Together these used 384 vCPU-hours."]}}